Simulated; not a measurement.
{"formula": "Ag2Au8Sn", "space_group": "C2/m", "property": "Bader charges", "method": {"name": "r²SCAN, with Bader's analysis of the density", "program": "our DFT code", "known_error": "In our tests on over 100 crystals, our DFT code's and VASP's mean charges of an element differed by 0.01 e in the median, and by about 0.3 e at most, in perchlorates, where our DFT code's match a calculation with all the electrons."}, "notes": ["Sites are numbered by element in the order of the structure's list, and are given only where an element's atoms differ by 0.05 e or more.", "A Bader charge is not an oxidation state: in a salt it's usually smaller, and in an alloy it also counts how the atoms share the space.", "Our own script averages the atoms' charges, and gives any maximum of the density on a bond between two like atoms of a non-metal or metalloid to those atoms.", "Electrons between the atoms, as in an electride, count as an atom's unless the density has a maximum there.", "The values leave out spin–orbit coupling."], "structure": {"cell": {"a": 14.995, "b": 4.175, "c": 6.586, "beta": 106.51}, "sites": [["Ag", "4i", 0.2736, 0, 0.3675], ["Au", "4i", 0.0925, 0, 0.4504], ["Au", "4i", 0.1841, 0, 0.9074], ["Au", "4i", 0.3615, 0, 0.8183], ["Au", "4i", 0.4512, 0, 0.2796], ["Sn", "2a", 0, 0, 0]], "relaxed_in": "r²SCAN", "starting_structure": "a calculated one from the Alexandria database"}, "values": {"mean_charges_e": {"Ag": 0.26, "Au": -0.18, "Sn": 0.89}, "charges_of_unlike_sites_e": {"Au1": -0.17, "Au2": -0.15, "Au3": -0.23, "Au4": -0.16}, "mean_basin_volumes_Å3": {"Ag": 15.6, "Au": 18.7, "Sn": 16.7}}, "ground_state": {"method": "r²SCAN", "program": "our DFT code", "energy_above_hull_meV_per_atom": 35, "magnetic_order": "none"}, "run_times": {"this_property": ["Our DFT code, r²SCAN single point with Bader charges (11 atoms, 450 k-points): 23 s on 16 vCPUs (AMD EPYC)."]}}